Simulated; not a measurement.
{"formula": "Mn3FeAs2", "space_group": "Ibam", "property": "magnetic ground state among collinear orders", "method": {"name": "r²SCAN", "program": "dft", "known_error": "On metals of V to Ni other than oxides and halides in our tests, it told rightly whether a magnet has a net moment or is an antiferromagnet in 82 of 96, made strong magnets' net moments 14% too large on average, and gave moments to 13 of 22 that have no magnetic order. Its competing phases and elements may have used any of our builds. Put on one zero, their energies agreed within 0.13 meV per atom in nine of ten, but about one magnetic run in fifty ended in another state."}, "notes": ["The moments are spins alone, and a site's is that within a sphere whose radius is about 0.4 of its atom's shortest bond.", "A label such as Mn1 counts that element's sites, in the structure's order.", "r²SCAN puts the magnetic metals Cr, Fe and Co too low in energy beside many of their compounds, so one that has been made can seem unstable, most of all where that element is among its competing phases.", "Plain r²SCAN's moments in the antiferromagnetic metals that we tested were about right where the measured ones are large, but 1 to 2 μB too high where those are about 2 μB or less. Plain r²SCAN also gives moments, small or large, to many metals that have no magnetic order.", "r²SCAN's large moments on Mn made several metals' volumes over 5% too large in our tests."], "caution": "Some of these results are doubtful; see the notes after them.", "structure": {"cell": {"a": 5.33, "b": 12.716, "c": 5.331}, "sites": [["Mn", "4a", 0, 0, 0.25], ["Mn", "8j", 0.2526, 0.3341, 0], ["Fe", "4b", 0.5, 0, 0.25], ["As", "8j", 0.2562, 0.1343, 0]], "relaxed_in": "r²SCAN", "starting_structure": "a calculated one from the Alexandria database"}, "values": {"magnetic_order": "antiferromagnetic", "kind_of_order_is_decided_in_this_method": true, "net_moment_μB_per_formula_unit": 0.0, "site_moments_μB": {"Mn1": [3.32, -3.32], "Mn2": [3.95, -3.95], "Fe": [2.58, -2.58]}, "list_of_orders": [{"order": "the ground state's order (spins opposed in none of the Mn1–Mn1 pairs at 2.64 Å, all of the Fe–Mn2 pairs at 2.84 Å and all of the Mn2–Mn2 pairs at 3.42 Å)", "energy_meV_per_magnetic_atom": -127}, {"order": "spins opposed in none of the Mn1–Mn1 pairs at 2.64 Å, half of the Fe–Mn2 pairs at 2.84 Å and all of the Mn2–Mn2 pairs at 3.42 Å", "energy_meV_per_magnetic_atom": -111}, {"order": "spins opposed in none of the Mn1–Mn1 pairs at 2.64 Å, all of the Fe–Mn2 pairs at 2.84 Å and none of the Mn2–Mn2 pairs at 3.42 Å", "energy_meV_per_magnetic_atom": -102}, {"order": "spins opposed in all of the Mn1–Mn1 pairs at 2.64 Å, half of the Fe–Mn2 pairs at 2.84 Å and all of the Mn2–Mn2 pairs at 3.42 Å", "energy_meV_per_magnetic_atom": -56}, {"order": "parallel spins", "energy_meV_per_magnetic_atom": 0}, {"order": "Fe opposed to Mn (spins opposed in none of the Mn1–Mn1 pairs at 2.64 Å, all of the Fe–Mn2 pairs at 2.84 Å and none of the Mn2–Mn2 pairs at 3.42 Å)", "energy_meV_per_magnetic_atom": 71}]}, "ground_state": {"method": "r²SCAN", "program": "dft", "energy_above_hull_meV_per_atom": 16}, "notes_on_the_results": {"notes": ["By their coarse meshes of k-points, the list's energies can be several meV off.", "Spins are parallel out to 2.67 Å, and opposed in all of the Mn1–Mn2 pairs at 2.82 Å and in all of the Fe–Mn2 pairs at 2.84 Å. The spins form alternating (010) layers, 2.1 Å apart.", "This is the lowest state found from 48 collinear starts. The list's distances and energies, per Mn or Fe atom, are from rougher runs with fewer k-points, on the structure relaxed from parallel spins. With the two compared states relaxed and with the full k-points, this state lies 136 meV per Mn or Fe atom below parallel spins. The list leaves out further states, from −100 up."]}}